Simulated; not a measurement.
{"formula": "Sm8CrTe13Cl", "space_group": "Cmc2_1", "property": "magnetic ground state among collinear orders", "method": {"name": "r²SCAN+rVV10", "program": "our DFT code", "known_error": "On metals of V to Ni other than oxides and halides in our tests, it told rightly whether a magnet has a net moment or is an antiferromagnet in 82 of 96, made strong magnets' net moments 14% too large on average, and gave moments to 13 of 22 that have no magnetic order. Its competing phases and elements may have used any of our builds. Put on one zero, their energies agreed within 0.13 meV per atom in nine of ten, but about one magnetic run in fifty ended in another state."}, "notes": ["The moments are spins alone, and a site's is that within a sphere whose radius is about 0.4 of its atom's shortest bond.", "A label such as Te4 counts that element's sites, in the structure's order.", "The values with spin–orbit coupling rest on a further run, with no atom moved and the spins started along c. All the others leave it out. That run, and the one without it on the same k-points, are VASP's in r²SCAN, since our DFT code can't add it with our PAW files that hold 4f electrons in the core. VASP's hold them there too.", "The polarisation is averaged over about 0.1 eV.", "Moments that are too large can reverse the polarisation's sign, as they do in iron.", "Sm is calculated as trivalent, with its 4f electrons held in the core, so their moment and levels are left out. Its PAW file is pslibrary's, regenerated with an added f projector that was set by agreement with VASP.", "In our tests, without rVV10, r²SCAN made most magnetic metals' net moments too large, a few by over half. A weak moment can be several times too large, and even a large one may not be real.", "The ground state's values with spin–orbit coupling are our DFT code's without it, plus the changes that VASP finds in r²SCAN, since our DFT code can't add it with our PAW files that hold 4f electrons in the core."], "caution": "Some of these results are doubtful; see the notes after them.", "structure": {"cell": {"a": 4.235, "b": 26.707, "c": 23.944}, "sites": [["Sm", "4a", 0, 0.0179, 0], ["Sm", "4a", 0, 0.0524, 0.3333], ["Sm", "4a", 0, 0.1072, 0.1617], ["Sm", "4a", 0, 0.1482, 0.4949], ["Sm", "4a", 0, 0.2746, 0.1826], ["Sm", "4a", 0, 0.3072, 0.5097], ["Sm", "4a", 0, 0.3676, 0.3426], ["Sm", "4a", 0, 0.4403, 0.1745], ["Cr", "4a", 0, 0.2913, 0.8366], ["Te", "4a", 0, 0.0626, 0.7769], ["Te", "4a", 0, 0.1306, 0.9408], ["Te", "4a", 0, 0.1441, 0.6363], ["Te", "4a", 0, 0.1732, 0.2734], ["Te", "4a", 0, 0.203, 0.7798], ["Te", "4a", 0, 0.2438, 0.4003], ["Te", "4a", 0, 0.2743, 0.0427], ["Te", "4a", 0, 0.3047, 0.6425], ["Te", "4a", 0, 0.3769, 0.8968], ["Te", "4a", 0, 0.4146, 0.5629], ["Te", "4a", 0, 0.4338, 0.037], ["Te", "4a", 0, 0.4498, 0.7359], ["Te", "4a", 0, 0.4819, 0.3989], ["Cl", "4a", 0, 0.0007, 0.6304]], "relaxed_in": "r²SCAN+rVV10", "starting_structure": "a measured one from the Crystallography Open Database"}, "values": {"magnetic_order_without_4f_moments": "ferromagnetic", "kind_of_order_is_decided_in_this_method": false, "net_moment_without_4f_moments_μB_per_formula_unit": 2.98, "magnetisation_without_4f_moments_T": 0.051, "site_moments_without_4f_moments_μB": {"Cr": 3.11, "Te4": -0.09, "Te5": -0.04, "Te6": -0.08, "Te9": -0.04}, "spin_polarisation_at_fermi_level_percent_without_4f_moments": 22, "with_spin_orbit": {"sizes_of_spin_moments_without_4f_moments_μB": {"Cr": 3.11}, "net_spin_moment_without_4f_moments_μB_per_formula_unit": 3.0}, "without_it_on_the_same_k_points": {"sizes_of_spin_moments_without_4f_moments_μB": {"Cr": 3.11}, "net_spin_moment_without_4f_moments_μB_per_formula_unit": 2.98}, "list_of_orders": [{"order": "parallel spins", "energy_meV_per_magnetic_atom": 0}, {"order": "spins opposed in none of the Cr–Cr pairs at 4.23 Å, half at 12.36 Å and none at 13.52 Å", "energy_meV_per_magnetic_atom": 0.1}, {"order": "spins opposed in none of the Cr–Cr pairs at 4.23 Å, none at 12.36 Å and all at 13.52 Å", "energy_meV_per_magnetic_atom": 0.2}, {"order": "spins opposed in none of the Cr–Cr pairs at 4.23 Å, all at 12.36 Å and none at 13.52 Å", "energy_meV_per_magnetic_atom": 0.2}, {"order": "spins opposed in all of the Cr–Cr pairs at 4.23 Å, half at 12.36 Å and half at 13.52 Å", "energy_meV_per_magnetic_atom": 29}]}, "ground_state": {"method": "r²SCAN+rVV10", "program": "our DFT code", "energy_above_hull_meV_per_atom": 0}, "notes_on_the_results": {"notes": ["By their coarse meshes of k-points, the list's energies can be several meV off.", "The magnetic order is undecided, since the lowest states are too close to rank with confidence. One of them has opposed spins and no net moment, and the values are for another.", "This is the lowest state found from seven collinear starts. The list's distances and energies, per Cr, are from rougher runs with fewer k-points, on the structure relaxed from parallel spins. The list leaves out further states, from +0.4 up.", "The ground state's bands, in r²SCAN+rVV10, touch or overlap only slightly, and that functional can close a real gap."]}}